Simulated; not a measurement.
{"formula": "YTiO3", "space_group": "Pnma", "property": "the electronic and static permittivities, Born charges and optical vibrations at Γ", "method": {"name": "the dielectric response, starting from the crystal as relaxed in r²SCAN0", "program": "our DFT code", "run_in": "r²SCAN+U, with HSE06's ε∞", "as_run": ["A magnet's response isn't set up here in r²SCAN0, and r²SCAN gave no gap of 0.3 eV or more, so the crystal was relaxed again in r²SCAN+U, with a U of 1.4 eV on Ti. Its cell is then 1.6% larger, and its gap on the k-mesh is 1.20 eV."], "in_general": "Perturbation theory gives the electronic permittivity and, except in most magnets, the Born charges. Where it can't take the ground state's functional, another stands in. Harmonic vibrations give the ions' part. Against measurements, r²SCAN's electronic permittivity was typically 5% off (HSE06's 2%), at worst 31% high or 66% low, and the top frequency 3%. Across 120 crystals, r²SCAN's static permittivity was typically 4% off below 20, and 21% above. Our DFT code gives the electrons' response and force constants. A repeat uses VASP. Our own scripts take slopes where runs give only forces or Berry phases, impose symmetry and sum rules, find the modes, and apply Gonze and Lee's formulas.", "caveats": ["Our DFT code calculated the vibrations at Γ and the Born charges in r²SCAN+U, from the forces and the Berry phases with atoms moved, for the relaxed crystal, in its magnetic order. Perturbation theory here doesn't take that functional with spin, so the electronic permittivity is HSE06's, on the same structure. In our tests HSE06's electronic permittivity was 5% below the measured one in MnO, and 7 to 25% below PBEsol+U's in four oxides."]}, "notes": ["Our DFT code calculated the vibrations at Γ and the Born charges in r²SCAN+U, from the forces and the Berry phases with atoms moved, for the relaxed crystal, in its magnetic order. Perturbation theory here doesn't take that functional with spin, so the electronic permittivity is HSE06's, on the same structure. In our tests HSE06's electronic permittivity was 5% below the measured one in MnO, and 7 to 25% below PBEsol+U's in four oxides."], "values": {"electronic_permittivity": "4.82 (in HSE06, on the structure from r²SCAN+U)", "static_permittivity": 19.3, "refractive_index": "2.194 (in HSE06, on the structure from r²SCAN+U)", "birefringence": "0.073 (in HSE06, on the structure from r²SCAN+U)", "lowest_optical_vibration_at_Γ_in_cm⁻¹": "110 (in r²SCAN+U)", "highest_vibration_at_Γ_without_the_longitudinal_shift_in_cm⁻¹": "643 (in r²SCAN+U)", "highest_vibration_at_Γ_with_the_longitudinal_shift_in_cm⁻¹": 698}, "structure": {"cell": {"a": 5.686, "b": 7.571, "c": 5.312}, "sites": [["Y", "4c", 0.0742, 0.25, 0.4774], ["Ti", "4a", 0, 0, 0], ["O", "4c", 0.4568, 0.25, 0.6229], ["O", "8d", 0.1895, 0.5581, 0.6908]], "relaxed_in": "r²SCAN0", "starting_structure": "a measured one from the Crystallography Open Database"}, "notes_on_the_results": {"notes": ["A magnet's response isn't set up here in r²SCAN0, and r²SCAN gave no gap of 0.3 eV or more, so the crystal was relaxed again in r²SCAN+U, with a U of 1.4 eV on Ti. Its cell is then 1.6% larger, and its gap on the k-mesh is 1.20 eV.", "Electronic permittivity ε∞, with the ions held: 4.92 along a, 4.61 along b and 4.92 along c, with a mean of 4.82. Well below the gap and above the vibrations, the mean gives a refractive index of 2.194, and the birefringence is 0.073.", "Born charges in e, as means over directions: Y +3.93, Ti +3.67 (principal values +3.08, +3.90 and +4.04), O1 −2.63 (principal values −3.38, −2.84 and −1.68), O2 −2.49 (principal values −3.28, −2.24 and −1.94).", "Static permittivity, with the ions free and the cell held: 16.6 along a, 22.7 along b and 18.5 along c, with a mean of 19.3. Of the 14.5 that the ions add to the mean, 3.01 comes from the vibration at 163 cm⁻¹ (kinetic energy 54% O, 31% Y and 15% Ti), 1.81 from that at 204 cm⁻¹ (44% Y, 33% O and 23% Ti) and 1.43 from that at 420 cm⁻¹ (68% O and 31% Ti). The lowest vibration that adds 0.1 or more is at 135 cm⁻¹ (73% Y and 20% Ti), and adds 0.15. The polar vibrations' mean frequency, weighted by what each adds and taken over inverse squares, is 239 cm⁻¹.", "Optical vibrations at Γ, without the longitudinal shift, run from 110 to 643 cm⁻¹, and number 57. The lowest one's kinetic energy is 75% Y and 17% O, and the highest one's 100% O. With the field that a long polar wave brings, the highest frequency in any direction is 698 cm⁻¹, and that vibration's kinetic energy is 74% O and 21% Ti.", "For comparison, the crystal was relaxed again and calculated wholly in PBEsol, with a U of 4 eV on Ti. Its volume there is 0.5% smaller. That gives a mean electronic permittivity of 5.11 and a static one of 19.7, with the lowest vibration at 107 cm⁻¹."]}, "run_times": {"this_calculation": ["Our DFT code, r²SCAN single point (20 atoms, 54 k-points, spin-polarised): 13 s on 4 vCPUs (AMD EPYC).", "Our DFT code, r²SCAN single point, 2 runs (20 atoms, spin-polarised): 11 s (192 k-points) and 11 s (180 k-points) on 16 vCPUs (AMD EPYC).", "Our DFT code, r²SCAN relaxation (20 atoms, 90 k-points, spin-polarised, 6 steps): 26 s on 16 vCPUs (Intel Xeon).", "Our DFT code, r²SCAN+U single point, 4 runs (20 atoms, spin-polarised): from 7 s (24 k-points, light settings) to 14 s (54 k-points) on 4 vCPUs (AMD EPYC), summing to 41 s.", "Our DFT code, r²SCAN+U single point (20 atoms, 180 k-points, spin-polarised): 11 s on 16 vCPUs (AMD EPYC).", "Our DFT code, r²SCAN+U search for the lowest filling of the orbitals, 2 runs (20 atoms, 18 k-points, spin-polarised, light settings): 10 to 41 s each on 4 vCPUs (AMD EPYC).", "Our DFT code, r²SCAN+U relaxation (20 atoms, 54 k-points, spin-polarised, 6 steps): 15 s on 16 vCPUs (AMD EPYC).", "Our DFT code, r²SCAN+U single point with band energies, 3 runs (20 atoms, 180 k-points, spin-polarised): from 10 s (bands at 15 k-points) to 19 s (bands at 73 k-points) on 16 vCPUs, summing to 47 s.", "Our DFT code, r²SCAN+U finite-difference Γ-point phonons with their ground state (20 atoms, 96 k-points, spin-polarised): 6.7 min on 16 vCPUs (AMD EPYC).", "Our DFT code, r²SCAN+U single point with Berry-phase polarisation, 18 runs (20 atoms, 245 k-points, spin-polarised): 71 s to 4.0 min each on 16 vCPUs, summing to 39 min.", "Our DFT code, HSE06 single point (20 atoms, 36 k-points, spin-polarised): 2.3 min on 16 vCPUs (AMD EPYC).", "Our DFT code, HSE06 DFPT permittivity and Born charges with their ground state (20 atoms, 36 k-points, 144-point k-mesh for the field's response in a reduced basis, 18-point k-mesh for the exact exchange in that response, spin-polarised): 75 min on 32 vCPUs (Intel Xeon).", "Our DFT code, PBEsol+U single point, 5 runs (20 atoms, spin-polarised): from 8 s (24 k-points, light settings) to 30 s (180 k-points) on 4 vCPUs (AMD EPYC), summing to 65 s.", "Our DFT code, PBEsol+U search for the lowest filling of the orbitals, 2 runs (20 atoms, 18 k-points, spin-polarised, light settings): 8 to 51 s each on 4 vCPUs (AMD EPYC).", "Our DFT code, PBEsol+U relaxation (20 atoms, 36 k-points, spin-polarised, 6 steps): 20 s on 4 vCPUs (AMD EPYC).", "Our DFT code, PBEsol+U single point with band energies, 2 runs (20 atoms, 180 k-points, spin-polarised): 12 s (bands at 73 k-points) and 13 s (bands at 32 k-points) on 16 vCPUs (AMD EPYC).", "Our DFT code, PBEsol+U DFPT Γ-point phonons, permittivity and Born charges with their ground state (20 atoms, 72 k-points, 288-point k-mesh for the field's response in a reduced basis, spin-polarised): 7.1 min on 16 vCPUs (AMD EPYC).", "Together these used 56 vCPU-hours."]}}